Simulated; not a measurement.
{"material": "amorphous SiO₂/largely crystalline HfO₂ with an oxide layer of 75% Sc and 25% Ba", "family": "dipole layers between amorphous silica and largely crystalline hafnia", "design": {"dopant": "Ba", "codopant": "Sc", "share": 75}, "added_cations_1e14_per_cm2": {"Ba": 1.81, "Sc": 5.44}, "method": "Learned potentials made this structure. NEP89 quenched the two films, and PET-MAD relaxed them, and then, with every mass set to 25 u, melted the middle of the stack at 5000 K, held it at 3200 K for 4.5 ps, cooled it to 1400 K in 9 ps and then to 100 K, and relaxed it. r²SCAN at 500 eV (PAW, Γ point, dipole correction) then relaxed it for up to 12 steps, towards 0.12 eV/Å. Atoms tagged 0 stayed where the potentials put them, and those tagged 2 moved as one body. The undoped stacks' and crystalline oxides' values were calculated beforehand in the DFT code, with the same PAW files. A threshold shift is the vacuum step of a blank, which is the same stack with a layer of HfO₂, less this stack's.", "check_against_measurements": "This method missed its check: for six elements, differences between mean shifts were 0.32 V off, where 0.25 was allowed and predicting no change gives 0.44. That supports a large change's direction, and not its size. The other quantities are unchecked. No measured shift was compared for Ba. Measured with Sc alone, in other stacks: −0.05 V for a whole film of its oxide, with fixed charge taken out (Adachi et al., ECS Transactions 11(4), 157, 2007).", "limits": "There is no silicon channel, gate metal or fixed charge, and the layer was put at the interface by hand. The potentials have no explicit long-range electrostatics. PET-MAD's energies favour large dipoles more than r²SCAN's do, so it probably exaggerates differences between layers. The slab's free faces can set its gap. The melt's height is fixed by an assumed volume for each oxide, which the added thickness mostly repeats.", "note": "This is one small glass. Its step scatters from glass to glass by 0.6 to 1.2 V, depending on the layer, so only the mean of many is a prediction. A state's shares are as the DFT code divides it among the atoms, and another division would give other shares.", "zero_of_the_shifts": "The blank only adds HfO₂ to HfO₂, which should shift nothing, yet its vacuum step lies 0.26 ± 0.05 V from that of the stack with no layer, for an unknown cause. So the zero of these shifts is unsure by about that much, and those from the blank were mostly more negative than the measured ones.", "threshold_shift_of_all_cells_V": {"mean": -0.555, "standard_error": 0.081, "cells": 128, "mean_from_the_stack_with_no_layer": -0.291}, "r2SCAN": {"vacuum_step_hafnia_less_silica_eV": 0.025, "slab_gap_eV": 3.981, "highest_filled_state_shares": {"O": 0.95, "Si": 0.0, "Hf": 0.04, "Sc": 0.0, "Ba": 0.0}, "lowest_empty_state_shares": {"O": 0.62, "Si": 0.37, "Hf": 0.0, "Sc": 0.01, "Ba": 0.0}, "threshold_shift_V": -0.991, "largest_force_left_eV_per_angstrom": 0.11, "dopants": {"Ba": {"effective_coordination_number": 4.44, "oxygen_bond_angstrom": 2.632, "share_of_its_oxygens_on_Si": 0.5, "share_of_its_oxygens_on_Hf": 0.5}, "Sc": {"effective_coordination_number": 4.98, "oxygen_bond_angstrom": 2.067, "share_of_its_oxygens_on_Si": 0.3, "share_of_its_oxygens_on_Hf": 0.55}}, "Si_O_Si_bridges": 42, "oxygens_on_one_Si": 11, "O_O_bonds": 0}, "HSE06_on_that_structure": {"vacuum_step_hafnia_less_silica_eV": -0.023, "slab_gap_eV": 4.934}, "structure_from_the_learned_potentials": {"cell_angstrom": [10.5, 10.5, 29.0], "elements": "O Si Si Si O O O Si O O O O O O O Si O O Si Si O O Si O O Si O O Si O Si O Si O Si O O O Si O O O O O Si Si O O O Si O O O O Si O O Si O O O O O Si O Si O Si Si Si O O O O Hf O O O Hf Hf O Hf O Hf Hf O O Hf O O O O Hf O O O O Hf Hf O O O Hf O O Hf O O O O Hf O Hf Hf O O Hf Hf Hf O O O O O O O O O Hf O O Hf Hf Hf Hf O O O O Hf O O O O O O Sc Ba Sc Sc Sc O O O O O Sc O Sc O O Ba O", "tags": "0001010110010101001110110111000101111000000100001001010101111010110001011212121111122222121211121222222211212221121212112122121111212212112221111111111111111111111", "positions_angstrom": [[7.743, 0.365, 5.585], [9.655, 6.299, 8.204], [7.18, 1.645, 6.46], [6.138, 7.463, 13.312], [1.966, 5.513, 5.787], [2.698, 3.943, 9.71], [10.245, 7.582, 7.419], [2.374, 9.041, 10.27], [1.134, 1.252, 11.596], [6.762, 8.245, 5.391], [7.498, 1.3, 8.038], [9.599, 0.369, 10.073], [8.402, 5.485, 7.554], [1.575, 2.058, 14.163], [0.429, 5.288, 8.126], [8.039, 2.15, 16.271], [3.124, 0.401, 6.812], [3.268, 7.054, 7.55], [9.919, 6.105, 11.177], [2.307, 4.695, 11.072], [4.964, 7.702, 12.154], [9.973, 4.476, 5.834], [4.218, 6.841, 11.041], [0.553, 9.189, 18.121], [5.882, 6.712, 7.378], [9.227, 3.237, 11.336], [8.673, 10.189, 12.467], [7.155, 10.265, 10.186], [1.796, 0.036, 7.682], [5.55, 1.588, 6.261], [4.544, 6.226, 8.136], [2.934, 7.586, 10.421], [3.195, 3.532, 8.228], [9.426, 6.72, 9.746], [1.153, 2.575, 12.749], [7.279, 3.588, 16.322], [3.369, 2.108, 17.913], [1.057, 1.199, 8.576], [6.973, 10.341, 8.587], [4.412, 6.795, 5.252], [4.245, 4.676, 7.754], [9.366, 8.758, 5.4], [4.045, 2.17, 8.337], [3.525, 5.549, 11.727], [7.913, 9.271, 5.98], [8.308, 4.665, 6.156], [7.144, 5.593, 5.353], [2.264, 9.379, 8.727], [10.286, 2.909, 10.124], [2.872, 6.86, 5.972], [5.365, 10.351, 8.229], [4.978, 6.384, 9.693], [7.734, 9.245, 7.629], [0.974, 9.214, 11.127], [6.051, 6.814, 5.766], [8.843, 4.792, 11.356], [7.751, 3.126, 6.13], [8.325, 0.422, 11.126], [9.17, 2.149, 15.161], [10.034, 7.019, 12.455], [7.524, 7.164, 12.579], [1.903, 3.441, 7.216], [6.499, 8.883, 14.118], [0.908, 4.65, 6.693], [0.902, 5.435, 10.951], [1.771, 10.206, 12.169], [0.64, 10.018, 6.711], [0.274, 8.526, 6.219], [4.538, 0.976, 7.379], [0.293, 1.393, 9.961], [1.712, 7.989, 5.582], [8.091, 2.084, 11.341], [4.219, 0.515, 15.375], [2.154, 5.796, 21.927], [9.949, 2.28, 19.588], [10.128, 2.301, 21.721], [6.004, 0.382, 20.05], [2.155, 9.297, 21.93], [4.581, 2.269, 19.611], [4.555, 5.818, 19.592], [6.154, 2.272, 18.363], [9.885, 5.737, 19.606], [3.235, 5.927, 17.973], [3.621, 9.295, 23.327], [6.285, 0.552, 22.226], [7.4, 2.304, 21.928], [4.873, 5.802, 21.743], [6.285, 7.55, 22.226], [8.916, 7.192, 15.216], [4.916, 0.549, 23.7], [5.923, 9.308, 17.856], [7.731, 4.052, 23.744], [9.828, 9.264, 19.666], [0.818, 2.396, 18.178], [0.723, 4.077, 20.082], [7.398, 9.302, 21.931], [7.089, 0.789, 16.261], [3.621, 2.295, 23.328], [8.878, 2.301, 23.308], [10.17, 7.551, 23.675], [7.73, 0.553, 23.743], [10.126, 5.8, 21.72], [3.62, 5.796, 23.325], [4.872, 9.301, 21.744], [1.552, 7.774, 16.213], [5.668, 9.746, 15.713], [2.473, 7.545, 23.744], [8.712, 0.508, 19.813], [2.473, 4.046, 23.743], [4.916, 7.547, 23.701], [1.041, 0.546, 22.208], [5.993, 7.616, 20.04], [1.986, 7.555, 18.348], [1.041, 4.045, 22.206], [8.662, 1.989, 17.801], [2.472, 0.545, 23.748], [7.16, 4.169, 18.342], [8.878, 5.8, 23.308], [2.023, 4.108, 18.191], [3.474, 4.027, 19.664], [10.171, 4.047, 23.676], [8.7, 7.52, 19.937], [10.168, 0.55, 23.676], [4.916, 4.049, 23.702], [4.282, 8.366, 15.594], [4.874, 2.302, 21.745], [3.482, 0.536, 19.901], [8.448, 5.881, 18.038], [4.526, 9.327, 19.571], [1.605, 0.58, 16.347], [2.156, 2.294, 21.93], [7.283, 7.488, 18.499], [1.04, 7.547, 22.206], [8.877, 9.3, 23.308], [7.252, 0.47, 18.435], [7.4, 5.801, 21.929], [0.752, 7.514, 20.059], [5.971, 4.153, 20.07], [7.731, 7.55, 23.742], [6.285, 4.051, 22.226], [10.126, 9.3, 21.721], [3.132, 9.321, 17.96], [0.707, 0.525, 20.081], [8.711, 3.953, 19.643], [9.766, 9.614, 15.028], [3.157, 10.118, 11.272], [2.961, 2.031, 15.922], [8.152, 5.071, 14.265], [8.871, 8.371, 13.468], [9.993, 8.268, 16.382], [1.961, 0.548, 18.464], [8.457, 9.113, 17.925], [1.711, 9.97, 13.717], [10.126, 3.078, 12.708], [0.71, 5.781, 18.095], [5.76, 6.212, 14.237], [2.632, 9.396, 15.676], [3.465, 7.594, 19.85], [0.121, 0.813, 15.003], [5.949, 5.848, 18.087], [2.247, 3.58, 12.236], [3.454, 5.976, 15.15], [2.446, 3.907, 16.228]]}, "structure_after_r2SCAN": {"cell_angstrom": [10.5, 10.5, 29.0], "elements": "O Si Si Si O O O Si O O O O O O O Si O O Si Si O O Si O O Si O O Si O Si O Si O Si O O O Si O O O O O Si Si O O O Si O O O O Si O O Si O O O O O Si O Si O Si Si Si O O O O Hf O O O Hf Hf O Hf O Hf Hf O O Hf O O O O Hf O O O O Hf Hf O O O Hf O O Hf O O O O Hf O Hf Hf O O Hf Hf Hf O O O O O O O O O Hf O O Hf Hf Hf Hf O O O O Hf O O O O O O Sc Ba Sc Sc Sc O O O O O Sc O Sc O O Ba O", "tags": "0001010110010101001110110111000101111000000100001001010101111010110001011212121111122222121211121222222211212221121212112122121111212212112221111111111111111111111", "positions_angstrom": [[7.743, 0.365, 5.585], [9.655, 6.299, 8.204], [7.18, 1.645, 6.46], [5.651, 7.22, 13.31], [1.966, 5.513, 5.787], [2.581, 3.867, 9.679], [10.245, 7.582, 7.419], [2.125, 8.856, 10.224], [0.829, 1.063, 11.482], [6.762, 8.245, 5.391], [7.498, 1.3, 8.038], [9.414, 0.306, 9.922], [8.402, 5.485, 7.554], [1.06, 1.684, 14.035], [0.429, 5.288, 8.126], [7.223, 1.754, 16.142], [3.124, 0.401, 6.812], [3.268, 7.054, 7.55], [9.72, 5.976, 11.155], [2.102, 4.501, 11.071], [4.54, 7.601, 12.141], [9.973, 4.476, 5.834], [3.925, 6.695, 11.003], [-0.347, 8.808, 18.057], [5.882, 6.712, 7.378], [9.019, 3.16, 11.206], [8.648, 10.167, 12.457], [7.051, 10.158, 10.186], [1.796, 0.036, 7.682], [5.55, 1.588, 6.261], [4.544, 6.226, 8.136], [2.628, 7.364, 10.305], [3.195, 3.532, 8.228], [9.374, 6.685, 9.729], [0.85, 2.358, 12.659], [6.439, 3.188, 16.177], [2.404, 1.699, 17.854], [1.057, 1.199, 8.576], [6.973, 10.341, 8.587], [4.412, 6.795, 5.252], [4.245, 4.676, 7.754], [9.366, 8.758, 5.4], [4.045, 2.17, 8.337], [3.32, 5.36, 11.685], [7.913, 9.271, 5.98], [8.308, 4.665, 6.156], [7.144, 5.593, 5.353], [2.264, 9.379, 8.727], [10.105, 2.832, 10.016], [2.872, 6.86, 5.972], [5.365, 10.351, 8.229], [4.849, 6.366, 9.713], [7.734, 9.245, 7.629], [0.613, 9.013, 10.857], [6.051, 6.814, 5.766], [8.601, 4.7, 11.206], [7.751, 3.126, 6.13], [8.225, 0.342, 11.089], [8.381, 1.773, 15.041], [9.704, 6.903, 12.418], [7.027, 6.932, 12.527], [1.903, 3.441, 7.216], [5.953, 8.604, 14.158], [0.908, 4.65, 6.693], [0.691, 5.248, 11.024], [1.249, 9.922, 12.075], [0.64, 10.018, 6.711], [0.274, 8.526, 6.219], [4.538, 0.976, 7.379], [0.128, 1.319, 9.864], [1.712, 7.989, 5.582], [7.903, 1.988, 11.231], [3.402, 0.154, 15.342], [1.118, 5.374, 21.822], [8.984, 1.874, 19.482], [9.091, 1.879, 21.615], [5.007, -0.01, 19.926], [1.119, 8.875, 21.825], [3.606, 1.849, 19.509], [3.594, 5.4, 19.495], [5.182, 1.872, 18.228], [8.905, 5.327, 19.493], [2.291, 5.519, 17.895], [2.584, 8.873, 23.222], [5.249, 0.13, 22.12], [6.364, 1.881, 21.823], [3.836, 5.379, 21.638], [5.249, 7.128, 22.121], [8.324, 6.8, 15.013], [3.879, 0.127, 23.595], [5.001, 8.933, 17.737], [6.694, 3.63, 23.639], [8.855, 8.86, 19.562], [-0.132, 1.98, 18.08], [-0.284, 3.666, 19.971], [6.361, 8.88, 21.825], [6.261, 0.409, 16.132], [2.584, 1.873, 23.222], [7.841, 1.878, 23.203], [9.133, 7.129, 23.57], [6.693, 0.131, 23.638], [9.09, 5.378, 21.615], [2.583, 5.373, 23.22], [3.836, 8.879, 21.639], [0.7, 7.377, 16.157], [4.837, 9.383, 15.634], [1.436, 7.123, 23.639], [7.716, 0.095, 19.706], [1.436, 3.624, 23.638], [3.88, 7.125, 23.596], [0.004, 0.124, 22.103], [4.997, 7.187, 19.915], [1.04, 7.135, 18.274], [0.004, 3.623, 22.1], [7.738, 1.603, 17.707], [1.436, 0.123, 23.643], [6.205, 3.749, 18.214], [7.841, 5.377, 23.203], [1.062, 3.692, 18.09], [2.49, 3.616, 19.576], [9.134, 3.625, 23.571], [7.701, 7.107, 19.846], [9.132, 0.128, 23.571], [3.88, 3.627, 23.596], [3.468, 8.002, 15.38], [3.837, 1.88, 21.639], [2.479, 0.106, 19.8], [7.487, 5.482, 17.912], [3.548, 8.926, 19.465], [0.712, 0.204, 16.166], [1.119, 1.872, 21.824], [6.328, 7.079, 18.405], [0.004, 7.124, 22.1], [7.84, 8.878, 23.203], [6.293, 0.098, 18.324], [6.363, 5.379, 21.824], [-0.256, 7.096, 19.948], [4.987, 3.739, 19.944], [6.694, 7.128, 23.637], [5.249, 3.629, 22.121], [9.089, 8.878, 21.615], [2.224, 8.907, 17.819], [-0.295, 0.112, 19.968], [7.72, 3.544, 19.524], [9.007, 9.281, 15.045], [2.764, 9.817, 11.421], [2.118, 1.628, 15.867], [7.531, 4.671, 14.19], [8.393, 8.08, 13.416], [9.15, 7.89, 16.357], [0.978, 0.133, 18.339], [7.538, 8.673, 17.81], [0.92, 9.614, 13.573], [9.868, 2.983, 12.598], [-0.248, 5.382, 17.991], [5.235, 5.934, 14.167], [1.776, 8.98, 15.624], [2.481, 7.194, 19.764], [-0.67, 0.439, 14.625], [4.976, 5.421, 17.944], [2.015, 3.312, 12.176], [2.948, 5.536, 15.291], [1.564, 3.524, 16.152]]}, "run_times": ["melt and quench of 2 cells with the learned potential PET-MAD, 64 runs (163 atoms): 2,089 to 5,390 s each on 4 vCPUs (AMD EPYC, Intel Xeon).", "r²SCAN relaxation, 128 runs (163 atoms): 116 to 1,160 s each on 16 vCPUs (AMD EPYC, Intel Xeon).", "HSE06 single point, 4 runs (163 atoms): 442 to 1,558 s each on 16 vCPUs (AMD EPYC, Intel Xeon)."]}